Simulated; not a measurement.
{"formula": "TiV4Cr", "space_group": "P2_1/m", "property": "magnetocrystalline anisotropy and orbital moments", "method": {"name": "r²SCAN with spin–orbit coupling, in the projected form, by second variation, summed by tetrahedra, without the spins' canting", "program": "dft", "known_error": "On 20 ferromagnetic metals in our tests, given their measured structures and orders, it had the measured easy direction for 16 and the anisotropy constant within a factor of two for 10, but another order can reverse its sign. r²SCAN has no unique form for spins that can tilt. On 60 random magnets with small cells, in the DFT code but with smearing, older PAW data and coarser k-meshes, the spin–orbit part in its multicollinear form, which we trust less, differed from the projected form's by a median of 21%, and had the other sign for 6."}, "notes": ["These values belong to the calculated collinear order, which may well not be the real one, and another order would have others.", "In the calculated order, spins are opposed in all of the V3–V3 pairs at 2.55 Å and in half of the V1–V4 pairs at 2.60 Å. An element's sites are numbered as they come in the structure. The real crystal's pattern can be another.", "The anisotropy is for 0 K, and includes the dipolar energy. We haven't tested the orbital moments against measurements.", "The remaining notes are on the crystal's structure and ground state.", "r²SCAN can give a metal moments that are too large, or that the real one lacks, and can choose the wrong order.", "r²SCAN's large moments on V made several metals' volumes over 5% too large in our tests."], "caution": "The crystal's structure or ground state is in some doubt; see the notes after the results.", "structure": {"cell": {"a": 5.334, "b": 4.255, "c": 7.981, "beta": 109.9}, "sites": [["Ti", "2e", 0.1305, 0.25, 0.2522], ["V", "2e", 0.1338, 0.25, 0.9175], ["V", "2e", 0.1208, 0.25, 0.587], ["V", "2e", 0.613, 0.25, 0.5784], ["V", "2e", 0.6286, 0.25, 0.9148], ["Cr", "2e", 0.6281, 0.25, 0.2469]], "relaxed_in": "r²SCAN", "starting_structure": "a calculated one from the Alexandria database"}, "values": {"anisotropy_constant_MJ_per_m3": 0.059, "anisotropy_energy_meV_per_magnetic_atom": 0.0063, "easy_axis": "[1 0 −0.88]", "direction_is_clear_of_the_k_point_error": true, "orbital_moments_μB": {"spins along [1 0 −0.88]": {"Ti": -0.006, "V1": -0.018, "V2": -0.016, "V3": -0.013, "V4": -0.015, "Cr": -0.011}, "spins along [1 0 0.58]": {"Ti": -0.006, "V1": -0.018, "V2": -0.015, "V3": -0.014, "V4": -0.016, "Cr": -0.013}}}, "ground_state": {"method": "r²SCAN", "program": "dft", "energy_above_hull_meV_per_atom": null, "magnetic_order": "ferrimagnetic"}, "notes_on_the_results": {"notes": ["Spin–orbit coupling is added to the collinear state by second variation. In r²SCAN the spin moments within atomic spheres are Ti −0.23 and −0.35; V1 1.56 and −1.33; V2 1.22 and 0.89; V3 1.22 and −1.01; V4 1.35 and 1.09; Cr −2.30 μB. The magnetic atoms are taken to be those of V1, V2, V3, V4 and Cr.", "The easiest direction is [1 0 −0.88]. Spins along [1 0 0.58] cost 0.0063 meV per magnetic atom more, and along b, the hardest, 0.0064. The barrier between the first two is K = 0.059 MJ/m³, to within about 0.014 from the k-points and how they are summed.", "In meV per magnetic atom, the energy along [1 0 0.58] less that along [1 0 −0.88] is made of +0.0012 from spin–orbit coupling in second variation with smearing, −0.0001 from removing the smearing and +0.0051 from the dipolar fields between the atoms (without a sample's shape). Half the change in each element's spin–orbit energy is Ti +0.0005, V −0.0008, Cr +0.0015. That splits what two elements cause together equally between them, and would add up to the first part if second order were exact.", "Orbital moments are means over a site's atoms, projected on orthogonalised (Löwdin) atomic orbitals, in second variation, and positive where parallel to the atom's spin.", "The dipolar part is summed over the spin density of the run without spin–orbit coupling. It leaves out each atom's field on itself, taking an atom to be all the points that lie nearest to it. With touching spheres as the atoms, it would be +0.0052 meV per magnetic atom, in place of +0.0051.", "In its projected form, r²SCAN sees the spin density only along the direction that is being tested, so a tilt of the spins away from that direction has no exchange field. Symmetry lets the spins cant when they lie along some of these directions. The projected form leaves out the energy of that canting, which can exceed the whole anisotropy, and reverse its sign.", "The finest k-mesh has 2,016 points. The directions' energies are summed on it by tetrahedra, which have no smearing but converge more slowly with the k-mesh. The density, the spin and orbital moments and the elements' shares have a Gaussian smearing of 0.1 eV. The PAW data and the cutoff, of 528 eV, are the defaults of the DFT code.", "The remaining notes are on the crystal's structure and ground state.", "In its magnetic order, a distortion shifts atoms by up to 0.06 Å, which is averaged out in the structure that is given.", "The energy above the hull isn't given."]}, "run_times": {"this_property": ["r²SCAN single point (12 atoms, 252 k-points, spin-polarised): 96 s on 8 vCPUs (Intel Xeon).", "NumPy and SciPy, dipolar sum over the spin density: 7 s on 8 vCPUs (Intel Xeon).", "r²SCAN single point with force-theorem magnetic anisotropy, continued from the converged state (12 atoms, 252 k-points, 2,016-point k-mesh for the non-self-consistent bands, spin-polarised): 20 min on 8 vCPUs (Intel Xeon).", "Together these used 2.9 vCPU-hours."]}}